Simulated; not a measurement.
{"formula": "Ti6RhAu", "space_group": "Pm-3", "property": "Bader charges", "method": {"name": "r²SCAN, with Bader's analysis of the density", "program": "our DFT code", "known_error": "In our tests on over 100 crystals, our DFT code's and VASP's mean charges of an element differed by 0.01 e in the median, and by about 0.3 e at most, in perchlorates, where our DFT code's match a calculation with all the electrons."}, "notes": ["A Bader charge is not an oxidation state: in a salt it's usually smaller, and in an alloy it also counts how the atoms share the space.", "Our own script averages the atoms' charges, and gives any maximum of the density on a bond between two like atoms of a non-metal or metalloid to those atoms.", "Electrons between the atoms, as in an electride, count as an atom's unless the density has a maximum there.", "The values leave out spin–orbit coupling."], "caution": "The crystal's structure or ground state is in some doubt; see the notes after the results.", "structure": {"cell": {"a": 5.056}, "sites": [["Ti", "6f", 0.247, 0, 0.5], ["Rh", "1a", 0, 0, 0], ["Au", "1b", 0.5, 0.5, 0.5]], "relaxed_in": "r²SCAN", "starting_structure": "a calculated one from the Alexandria database"}, "values": {"mean_charges_e": {"Ti": 0.84, "Rh": -2.53, "Au": -2.5}, "mean_basin_volumes_Å3": {"Ti": 12.6, "Rh": 26.4, "Au": 27.2}}, "ground_state": {"method": "r²SCAN", "program": "our DFT code", "energy_above_hull_meV_per_atom": 35, "magnetic_order": "ferrimagnetic", "kind_of_order_is_decided_in_this_method": false}, "notes_on_the_results": {"notes": ["The remaining notes are on the crystal's structure and ground state.", "The magnetic order is undecided, since the lowest states are too close to rank with confidence. DFT often gives a metal weak moments that the real one lacks, so this one's may not be real."]}, "run_times": {"this_property": ["Our DFT code, r²SCAN single point with Bader charges (8 atoms, 686 k-points, spin-polarised): 31 s on 16 vCPUs (AMD EPYC)."]}}